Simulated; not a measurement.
{"formula": "AgCu(SO4)2", "space_group": "R-3", "property": "refractive index and optical absorption", "method": {"name": "r²SCAN by independent particles, moved to HSE06's gap, without excitons, local fields, phonons or spin–orbit coupling", "program": "dft", "known_error": "We have no test on magnets, and in our tests on 54 other crystals with direct gaps over 1.2 eV, it missed the refractive index measured below the gap by 3% on average."}, "notes": ["HSE06 can hold up moments and open a false gap in a compound of more than divalent copper that is really a metal.", "The onsets share the error of HSE06's gap. In our tests on nine magnetic oxides of copper, HSE06's gap was always wider than the measured one, by 1.4 eV on average.", "Coordinates of k are in the reciprocal axes of the conventional cell.", "The remaining notes are on the crystal's structure and ground state.", "r²SCAN binds monovalent Cu in oxides too weakly against divalent Cu and the metal, by about 0.1 eV for each Cu atom in our test against measurement. So it makes Cu₂O unstable against CuO and Cu, though the real one is stable.", "r²SCAN can choose the wrong magnetic order, or give one to a crystal that really has none."], "caution": "Some of these results are doubtful; see the notes after them.", "values": {"refractive_index_at_long_wavelengths": 2.51, "electronic_permittivity": 6.31, "refractive_index_at_589_nm": 1.93, "refractive_index_at_589_nm_by_polarisation": {"across c": 2.06, "along c": 1.65}, "birefringence_at_long_wavelengths": 0.262, "birefringence_at_589_nm": 0.417, "abbe_number": null, "onset_of_direct_absorption_at_1_per_μm_eV": 1.4, "onset_above_band_gap_eV": 0.01, "onset_of_direct_absorption_at_10_per_μm_eV": 1.46, "direct_absorption_at_589_nm_per_μm": 28, "efficiency_of_an_ideal_solar_cell_0.5_μm_thick_by_direct_absorption_percent": 32.8}, "structure": {"cell": {"a": 4.656, "c": 21.905}, "sites": [["Ag", "3a", 0, 0, 0], ["Cu", "3b", 0, 0, 0.5], ["S", "6c", 0, 0, 0.2435], ["O", "6c", 0, 0, 0.3103], ["O", "18f", 0.0159, 0.3099, 0.2216]], "relaxed_in": "r²SCAN", "starting_structure": "a calculated one from the Alexandria database"}, "ground_state": {"method": "r²SCAN", "program": "dft", "energy_above_hull_meV_per_atom": 41, "magnetic_order": "ferromagnetic", "kind_of_order_is_decided_in_this_method": false}, "notes_on_the_results": {"notes": ["Every transition is moved up by 0.86 eV, which makes the least direct gap 1.40 eV, as in HSE06. That is also its band gap, to within 0.02 eV.", "The transition across r²SCAN's least direct gap, at the zone-boundary point k = (0.5, 0, 0.5), is weak: its Kane energy 2|p|²/m is 0.14 eV, as a mean over polarisations (0.06 across c and 0.29 along c). No transition at that point up to 3.0 eV higher has a mean Kane energy of 1 eV. But absorption is strong just above that gap, so the transition across the least direct gap doesn't describe the edge.", "Up to 8 eV, the mean ε₂, smoothed by 0.1 eV, has peaks of 11 at 1.6 eV, 2.4 at 4.1 eV, 0.50 at 5.7 eV and 0.85 at 7.8 eV.", "Light of 589 nm lies above the direct gap, so the index there is the real part of a complex one, which we haven't tested and which can change fast with the wavelength. The mean index doesn't rise from 656 nm to 486, where it is 2.06 and 1.36, so it has no Abbe number.", "Sunlight (AM1.5G) offers 33.4 mA/cm² above the band gap of 1.39 eV, of which a film 500 nm thick on a mirror, with no reflection at its front, absorbs 32.7. With only the radiative loss of a perfect absorber with that gap, a film's efficiency would be 32.8%. That is as uncertain as the absorption near the edge.", "The shift exceeds the gap that it corrects, so the strength of the absorption near the edge is uncertain. Where that absorption is strong, the index is uncertain too, even at long wavelengths. In a magnet one shift for all transitions is crude, and those within an ion's own shell, which colour many such crystals, are missing. Local fields, which are strong in a molecule or a molecular ion, would lower the index most along its bonds, and can halve the birefringence.", "The remaining notes are on the crystal's structure and ground state.", "The magnetic order is undecided, since the lowest states are too close to rank with confidence.", "The gap depends on the order: in r²SCAN and on the same k-points, another state, with opposed spins and no net moment, has a gap that is 0.13 eV wider.", "Without a U, the gap in r²SCAN of a compound with moments on an open d shell can be several times too narrow."]}, "run_times": {"this_property": ["HSE06 single point with band energies (12 atoms, 49 k-points, bands at 5 k-points, spin-polarised): 30 s on 16 vCPUs (AMD EPYC).", "r²SCAN single point with independent-particle optics (12 atoms, 256 k-points, 83 bands, k·p interpolation between the k-points, spin-polarised): 21 s on 16 vCPUs (AMD EPYC).", "r²SCAN single point with independent-particle optics (12 atoms, 256 k-points, 1 k-point for the optics, 16 empty bands, spin-polarised): 20 s on 16 vCPUs (AMD EPYC).", "Together these used 19 vCPU-minutes."]}}